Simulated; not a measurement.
{"formula": "CaNiSn", "space_group": "C2/m", "property": "electric field gradients and quadrupole couplings", "method": {"name": "r²SCAN", "program": "our DFT code", "known_error": "In our tests on 74 crystals, 83 quadrupole couplings of various elements lay typically 10% from the measured ones, and within 25% four times in five, though small ones can be far off."}, "notes": ["The gradients are for atoms at rest. Vzz is the tensor's principal value of largest size. A coupling is the size of eQVzz/h, for the isotope's tabulated quadrupole moment Q (Stone, IAEA, INDC(NDS)-0833, 2021).", "Spin–orbit coupling is left out, which can move the gradients at and beside Sn. In our tests it moved some heavy elements' by next to nothing, and Bi's in Bi₂Se₃ by over half.", "The gradient at Ni is less sure than the known error says. In our repeats of gradients over 0.3 × 10²¹ V/m² that passed our other checks, our DFT code's and VASP's sizes differed by over a quarter at 17 of 48 sites of Ni and 12 of 44 of Ir, against 4% of all others."], "caution": "Some of these results are doubtful; see the notes after them.", "values": {"sites": {"Ca": {"Vzz_1e21_V_per_m2": -1.93, "asymmetry": 0.21, "Vzz_axis": "towards a neighbouring Ni", "isotope": "43Ca", "quadrupole_coupling_size_MHz": 1.91, "highest_NQR_line_MHz": 0.407}, "Ni": {"Vzz_1e21_V_per_m2": 3.8, "asymmetry": 0.75, "isotope": "61Ni", "quadrupole_coupling_size_MHz": 14.9, "highest_NQR_line_MHz": 8.11}, "Sn": {"Vzz_1e21_V_per_m2": -18.4, "asymmetry": 0.99}}}, "structure": {"cell": {"a": 11.779, "b": 4.357, "c": 5.293, "beta": 101.58}, "sites": [["Ca", "4i", 0.1193, 0, 0.3195], ["Ni", "4i", 0.2055, 0, 0.8786], ["Sn", "4i", 0.4, 0, 0.1907]], "relaxed_in": "r²SCAN", "starting_structure": "a calculated one from the Alexandria database"}, "ground_state": {"method": "r²SCAN", "program": "our DFT code", "energy_above_hull_meV_per_atom": 14, "magnetic_order": "none"}, "notes_on_the_results": {"notes": ["At Ni and Sn, a coarser mesh of k-points may change the gradient by up to a quarter, or by 0.04 × 10²¹ V/m² where it is small.", "Where the asymmetry is near 1, Vzz's sign and axis say little.", "The remaining notes are on the crystal's structure and ground state.", "Another structure of this formula, one built by analogy with a form of CaPdSn, in space group Pnma, lies 10 meV per atom below the crystal."]}, "run_times": {"this_property": ["Our DFT code, r²SCAN single point with electric field gradients, 2 runs (6 atoms): 17 s (1,536 k-points) and 37 s (3,120 k-points) on 16 vCPUs (Intel Xeon)."]}}